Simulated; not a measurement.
{"formula": "RbNaMoO4", "space_group": "P2_1/m", "property": "Bader charges", "method": {"name": "r²SCAN, with Bader's analysis of the density", "program": "our DFT code", "known_error": "In our tests on over 100 crystals, our DFT code's and VASP's mean charges of an element differed by 0.01 e in the median, and by about 0.3 e at most, in perchlorates, where our DFT code's match a calculation with all the electrons."}, "notes": ["A Bader charge is not an oxidation state: in a salt it's usually smaller, and in an alloy it also counts how the atoms share the space.", "Our own script averages the atoms' charges, and gives any maximum of the density on a bond between two like atoms of a non-metal or metalloid to those atoms.", "The remaining notes are on the crystal's structure and ground state.", "In a wide-gap oxide of Ti, V, Nb, Ta, Mo or W, the gap in r²SCAN is typically 0 to 15% below the measured edge of absorption, by our tests."], "values": {"mean_charges_e": {"Rb": 0.89, "Na": 0.9, "Mo": 2.65, "O": -1.11}, "mean_basin_volumes_Å3": {"Rb": 27.4, "Na": 9.2, "Mo": 11.1, "O": 19.8}}, "structure": {"cell": {"a": 6.077, "b": 6.172, "c": 7.407, "beta": 106.78}, "sites": [["Rb", "2e", 0.2222, 0.25, 0.4451], ["Na", "2e", 0.3092, 0.25, 0.9691], ["Mo", "2e", 0.7659, 0.25, 0.8419], ["O", "2e", 0.9349, 0.25, 0.6828], ["O", "2e", 0.9541, 0.25, 0.0722], ["O", "4f", 0.4212, 0.5231, 0.1954]], "relaxed_in": "r²SCAN", "starting_structure": "a calculated one from the Alexandria database"}, "ground_state": {"method": "r²SCAN", "program": "our DFT code", "energy_above_hull_meV_per_atom": 57, "magnetic_order": "none"}, "notes_on_the_results": {"notes": ["The basins leave out 5% of the cell, where the density is under 0.001 electrons per bohr³."]}, "run_times": {"this_property": ["Our DFT code, r²SCAN single point with Bader charges (14 atoms, 150 k-points): 19 s on 4 vCPUs (Intel Xeon)."]}}